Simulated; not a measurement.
{"material": "amorphous Sc₂Ti₂O₇ on monolayer MoS₂", "family": "amorphous insulators on monolayer channels", "design": {"channel": "MoS2", "host": "Ti", "guest": "Sc", "share": 0.5, "nitrogen": 0}, "what": "band alignment of amorphous Sc₂Ti₂O₇ and monolayer MoS₂, as the mean of 16 stacks", "method": "A stack is periodic, with one perfect trigonal prismatic sheet of 12 formula units between the two faces of a film of the insulator. The film was melted and quenched alone by the learned potential PET-MAD, with every mass set to 25 u, and four hydrogens on each face, which extra anions balance (two H₂O in an oxide). Restraints kept it within 21 Å, the anions apart, and each hydrogen on an anion near its face. That potential, with D3's dispersion, laid the sheet on the film and set the stack's height. Then r²SCAN+rVV10 relaxed its atoms for up to about eight steps at Γ, and r²SCAN at one other k-point lined up the sheet and the film's middle by the potentials at their atoms. The insulator's edges are medians over 6 cells of the glass alone, which PET-MAD quenched and r²SCAN relaxed. They are from PBE0 with 1/ε∞ of exact exchange, in one snapshot of PET-MAD's zero-point and 300 K vibrations. The sheet is cut from the 2H crystal, as r²SCAN+rVV10 relaxes that. Its edges are the free sheet's in HSE06, each moved as spin–orbit coupling moves r²SCAN's. The code is our DFT code, but for the crystal, the spin–orbit shifts and the glass's ε∞, which are VASP's. The optical permittivity is from r²SCAN in VASP.", "check_against_measurements": {"summary": "This method failed its check, against 20 barriers for holes by photoemission on MoS₂ and WS₂ of one or more layers. A change of insulator was 1.31 eV off (root mean square), where 0.5 was allowed and predicting no change gives 1.28. The values were 1.0 eV off, and the worst, one each of TiO₂ and ZnO, 2.5 eV. Three changes of channel on silica were 0.95 eV off, against 0.57. Six conduction edges by internal photoemission were from 0.4 eV too low to 1.4 eV too high. These figures are from before hydrogen was tethered to the anions in the melt. The channel's gap, which the barrier for electrons subtracts, is unchecked, as are the density, the permittivity and the bonds.", "properties": {}}, "caveats": ["The barriers rest on the dipoles of the film's faces, which the potential and the assumed amount of hydrogen set, and the standard errors leave that out. The potential feels no long-range field, and nothing keeps a film unpolarised. So a stack's barriers are for the film's middle, between faces whose own can differ by 2 eV. An insulator that is grown on a sheet may meet it quite differently, and its screening of the sheet's gap isn't included.", "A stack has a gap if r²SCAN gives it over 0.3 eV at its one k-point. The others are averaged in, and the mean is unsound if they are the majority.", "By our own rule, a cell is partly crystallised if its cations' strongest Bragg peak is over half a perfect crystal's. Glassy ones have 0.15 to 0.4 of it, and some lie between.", "The hybrid's gaps of these glasses can miss those of real films by about 2 eV either way. Silica's is 9.9 eV against a measured 8.9 (Afanas'ev and Stesmans, 2000).", "The quick quench leaves defects in some films, such as molecules of water, or silicon with under four anions."], "against_photoemission": "This very pair wasn't compared. In the check's TiO₂ on monolayer MoS₂, the barrier for holes is within 0.1 eV of one group's measured value. In the check's TiO₂ on multilayer MoS₂, the barrier for holes is 2.49 eV above one group's measured value. Those two groups' measurements conflict by about 2.5 eV, once the calculated change with thickness is allowed for. This design may miss by another amount.", "percent_of_stacks_with_a_gap": 100.0, "channel_gap_ev": 2.088, "values": {"electron_barrier_ev": 1.314, "hole_barrier_ev": 1.682, "insulator_gap_ev": 5.085, "density_g_cm3": 3.441, "optical_permittivity": 4.305}, "standard_errors_of_sampling": {"electron_barrier_ev": 0.109, "hole_barrier_ev": 0.052, "insulator_gap_ev": 0.106, "density_g_cm3": 0.066, "optical_permittivity": 0.08}, "standard_deviation_between_stacks_ev": 0.156, "with_the_glass_edges_from": {"r2scan": {"electron_barrier_ev": 0.612, "hole_barrier_ev": 0.872}, "hse06": {"electron_barrier_ev": 1.124, "hole_barrier_ev": 1.524}, "dielectric_dependent_pbe0_at_rest": {"electron_barrier_ev": 1.417, "hole_barrier_ev": 1.834}}, "partly_crystallised_but_counted_with_the_rest": {"stacks": "0 of 16", "cells_of_the_glass": "0 of 6"}, "estimate_for_four_sheets": {"how": "No such stack was calculated. Four free sheets' edges are placed by the potentials at their outermost sheet's atoms, in the monolayer's line-up. They are from a 6×6 k-mesh, which can widen the gap by about 0.1 eV.", "electron_barrier_ev": 1.322, "hole_barrier_ev": 2.222, "channel_gap_ev": 1.541}, "definitions": "The barrier for holes is the channel's valence edge less the insulator's, and that for electrons is the insulator's conduction edge less the channel's. By our own rule, the glass's valence edge passes over one filled level for every 20 anions, which in oxides usually puts it 0.2 to 0.7 eV under the highest, and with nitrogen can put it further. Its conduction edge passes over up to as many empty levels that are spread over fewer than ten atoms.", "run_times": ["r²SCAN and HSE06 on the channel in our DFT code, 2 runs (3 to 12 atoms): 8 to 30 s each on 16 vCPUs (AMD EPYC, Intel Xeon).", "melt, quench and vibrations of the glass with PET-MAD, 6 runs (110 atoms): 2,311 to 3,301 s each on 4 vCPUs (AMD EPYC).", "r²SCAN relaxation of the glass in our DFT code, 6 runs (110 atoms): 186 to 826 s each on 16 vCPUs (AMD EPYC, Intel Xeon).", "levels of the glass in our DFT code, once with HSE06 and twice with dielectric-dependent PBE0, 6 runs (110 atoms): 238 to 871 s each on 16 vCPUs (AMD EPYC, Intel Xeon).", "melt and quench of the film with PET-MAD, 16 runs (133 atoms): 945 to 2,440 s each on 4 vCPUs (AMD EPYC, Intel Xeon).", "relaxation of the sheet on the film with PET-MAD and D3, 16 runs (169 atoms): 344 to 1,598 s each on 4 vCPUs (AMD EPYC, Intel Xeon).", "r²SCAN+rVV10 relaxation of the stack in our DFT code, 16 runs (169 atoms): 71 to 302 s each on 16 vCPUs (AMD EPYC, Intel Xeon)."]}